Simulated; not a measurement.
{"series": "Responses to fields and strains: Fluorite oxides with 1 Y on cation sites and 1 P on cation sites, in a cell of 32 formula units, stress-free", "what_changes": "the host", "about": "These values are gathered from the members' own records, and the series may have further members that aren't given here. A pair of members is compared in the methods that have both. The methods disagree on it if two put it in opposite orders, each by more than any stated margin, and it's otherwise too close to tell if one is within that margin. Signs are counted likewise. A percentage is null where the mean size is within the margin. Agreement between methods doesn't show that they're right.", "quantities": [{"quantity": "the polar phase's mean static permittivity", "methods_and_checks": ["DFT, for one domain at 0 K, from structures that the learned potential PET-MAD proposed. Each functional has its own relaxations. Against measurements, the static permittivity of stress-free cells in r²SCAN+rVV10 had errors of −31 to +145% (8 values) in HfO2 and its alloys and −11 to +27% (6 values) in ZrO2 and its alloys."], "members": [{"member": "Hf0.5Zr0.5O2", "r²SCAN+rVV10": 23.1, "r²SCAN": 24.0, "PBEsol": 24.5, "LDA": 23.0, "HSE06": 23.2}, {"member": "HfO2", "r²SCAN+rVV10": 21.3, "r²SCAN": 22.1, "PBEsol": 22.7, "LDA": 21.4, "HSE06": 21.5}], "agreement": {"margin": 0.2, "all methods": {"on_each_member's_sign": {"agree": 2, "disagree": 0}, "on_each_pair's_order": {"agree": 1, "disagree": 0}}, "r²SCAN against r²SCAN+rVV10": {"on_each_member's_sign": {"agree": 2, "disagree": 0}, "on_each_pair's_order": {"agree": 1, "disagree": 0}, "mean_difference": 0.85, "mean_absolute_difference_as_percent_of_the_mean_size": 3.8, "mean_absolute_difference_in_changes_between_members_as_percent_of_their_mean_size": 5.6}, "PBEsol against r²SCAN+rVV10": {"on_each_member's_sign": {"agree": 2, "disagree": 0}, "on_each_pair's_order": {"agree": 1, "disagree": 0}, "mean_difference": 1.4, "mean_absolute_difference_as_percent_of_the_mean_size": 6.3, "mean_absolute_difference_in_changes_between_members_as_percent_of_their_mean_size": 0.0}, "LDA against r²SCAN+rVV10": {"on_each_member's_sign": {"agree": 2, "disagree": 0}, "on_each_pair's_order": {"agree": 1, "disagree": 0}, "mean_difference": 0.0, "mean_absolute_difference_as_percent_of_the_mean_size": 0.5, "mean_absolute_difference_in_changes_between_members_as_percent_of_their_mean_size": 11.1}, "HSE06 against r²SCAN+rVV10": {"on_each_member's_sign": {"agree": 2, "disagree": 0}, "on_each_pair's_order": {"agree": 1, "disagree": 0}, "mean_difference": 0.15, "mean_absolute_difference_as_percent_of_the_mean_size": 0.7, "mean_absolute_difference_in_changes_between_members_as_percent_of_their_mean_size": 5.6}}}, {"quantity": "the polar phase's e33, in C/m²", "methods_and_checks": ["DFT, for one domain at 0 K, from structures that the learned potential PET-MAD proposed. Each functional has its own relaxations. Signs are for an axis along the polarisation, as counted from the fluorite structure. This quantity wasn't checked against measurements in HfO2 or ZrO2."], "members": [{"member": "Hf0.5Zr0.5O2", "r²SCAN+rVV10": -1.33, "r²SCAN": -1.22, "PBEsol": -1.23, "LDA": -1.42, "HSE06": -1.21}, {"member": "HfO2", "r²SCAN+rVV10": -1.22, "r²SCAN": -1.14, "PBEsol": -1.15, "LDA": -1.29, "HSE06": -1.17}], "agreement": {"margin": 0.015, "all methods": {"on_each_member's_sign": {"agree": 2, "disagree": 0}, "on_each_pair's_order": {"agree": 1, "disagree": 0}}, "r²SCAN against r²SCAN+rVV10": {"on_each_member's_sign": {"agree": 2, "disagree": 0}, "on_each_pair's_order": {"agree": 1, "disagree": 0}, "mean_difference": 0.095, "mean_absolute_difference_as_percent_of_the_mean_size": 7.5, "mean_absolute_difference_in_changes_between_members_as_percent_of_their_mean_size": 27.3}, "PBEsol against r²SCAN+rVV10": {"on_each_member's_sign": {"agree": 2, "disagree": 0}, "on_each_pair's_order": {"agree": 1, "disagree": 0}, "mean_difference": 0.085, "mean_absolute_difference_as_percent_of_the_mean_size": 6.7, "mean_absolute_difference_in_changes_between_members_as_percent_of_their_mean_size": 27.3}, "LDA against r²SCAN+rVV10": {"on_each_member's_sign": {"agree": 2, "disagree": 0}, "on_each_pair's_order": {"agree": 1, "disagree": 0}, "mean_difference": -0.08, "mean_absolute_difference_as_percent_of_the_mean_size": 6.3, "mean_absolute_difference_in_changes_between_members_as_percent_of_their_mean_size": 18.2}, "HSE06 against r²SCAN+rVV10": {"on_each_member's_sign": {"agree": 2, "disagree": 0}, "on_each_pair's_order": {"agree": 1, "disagree": 0}, "mean_difference": 0.085, "mean_absolute_difference_as_percent_of_the_mean_size": 6.7, "mean_absolute_difference_in_changes_between_members_as_percent_of_their_mean_size": 63.6}}}, {"quantity": "the polar phase's d33 with its plane clamped, in pm/V", "methods_and_checks": ["DFT, for one domain at 0 K, from structures that the learned potential PET-MAD proposed. Each functional has its own relaxations. Signs are for an axis along the polarisation, as counted from the fluorite structure. This quantity wasn't checked against measurements in HfO2 or ZrO2."], "members": [{"member": "Hf0.5Zr0.5O2", "r²SCAN+rVV10": -3.73, "r²SCAN": -3.44, "PBEsol": -3.58, "LDA": -3.96, "HSE06": -3.33}, {"member": "HfO2", "r²SCAN+rVV10": -3.28, "r²SCAN": -3.1, "PBEsol": -3.22, "LDA": -3.48, "HSE06": -3.16}], "agreement": {"margin": 0.05, "all methods": {"on_each_member's_sign": {"agree": 2, "disagree": 0}, "on_each_pair's_order": {"agree": 1, "disagree": 0}}, "r²SCAN against r²SCAN+rVV10": {"on_each_member's_sign": {"agree": 2, "disagree": 0}, "on_each_pair's_order": {"agree": 1, "disagree": 0}, "mean_difference": 0.235, "mean_absolute_difference_as_percent_of_the_mean_size": 6.7, "mean_absolute_difference_in_changes_between_members_as_percent_of_their_mean_size": 24.4}, "PBEsol against r²SCAN+rVV10": {"on_each_member's_sign": {"agree": 2, "disagree": 0}, "on_each_pair's_order": {"agree": 1, "disagree": 0}, "mean_difference": 0.105, "mean_absolute_difference_as_percent_of_the_mean_size": 3.0, "mean_absolute_difference_in_changes_between_members_as_percent_of_their_mean_size": 20.0}, "LDA against r²SCAN+rVV10": {"on_each_member's_sign": {"agree": 2, "disagree": 0}, "on_each_pair's_order": {"agree": 1, "disagree": 0}, "mean_difference": -0.215, "mean_absolute_difference_as_percent_of_the_mean_size": 6.1, "mean_absolute_difference_in_changes_between_members_as_percent_of_their_mean_size": 6.7}, "HSE06 against r²SCAN+rVV10": {"on_each_member's_sign": {"agree": 2, "disagree": 0}, "on_each_pair's_order": {"agree": 1, "disagree": 0}, "mean_difference": 0.26, "mean_absolute_difference_as_percent_of_the_mean_size": 7.4, "mean_absolute_difference_in_changes_between_members_as_percent_of_their_mean_size": 62.2}}}, {"quantity": "the tetragonal phase's mean static permittivity", "methods_and_checks": ["DFT, for one domain at 0 K, from structures that the learned potential PET-MAD proposed. Each functional has its own relaxations. Against measurements, the static permittivity of stress-free cells in r²SCAN+rVV10 had errors of −31 to +145% (8 values) in HfO2 and its alloys and −11 to +27% (6 values) in ZrO2 and its alloys."], "members": [{"member": "Hf0.5Zr0.5O2", "note": "In r²SCAN the tetragonal cell has distorted with the cell's own period, and only 70% of the Hf and Zr that could have eight bonds keep them. That can halve its permittivity. The other methods are in a less distorted form. The tetragonal phase's ions don't respond linearly to fields of ±1 MV/cm in r²SCAN+rVV10, so its linear values may hold only for much smaller ones.", "r²SCAN+rVV10": 47.7, "r²SCAN": 41.5, "PBEsol": 51.1, "LDA": 39.9, "HSE06": 77.9}, {"member": "HfO2", "note": "In r²SCAN+rVV10, r²SCAN, PBEsol and HSE06 the tetragonal cell has distorted with the cell's own period, and only 47 to 70% of the Hf and Zr that could have eight bonds keep them. That can halve its permittivity. The other methods are in a less distorted form. In r²SCAN+rVV10 the tetragonal cell would deform if it were wholly free, so its permittivity is only that of a held cell. The other methods weren't tested for that.", "PBEsol": 42.5, "LDA": 41.9, "HSE06": 35.1}]}, {"quantity": "the monoclinic phase's mean static permittivity", "methods_and_checks": ["DFT, for one domain at 0 K, from structures that the learned potential PET-MAD proposed. Each functional has its own relaxations. Against measurements, the static permittivity of stress-free cells in r²SCAN+rVV10 had errors of −31 to +145% (8 values) in HfO2 and its alloys and −11 to +27% (6 values) in ZrO2 and its alloys."], "members": [{"member": "Hf0.5Zr0.5O2", "r²SCAN+rVV10": 18.6, "r²SCAN": 19.1, "PBEsol": 19.5, "LDA": 18.4, "HSE06": 18.5}, {"member": "HfO2", "r²SCAN+rVV10": 17.0, "r²SCAN": 17.4, "PBEsol": 17.9, "LDA": 17.0, "HSE06": 16.8}], "agreement": {"margin": 0.2, "all methods": {"on_each_member's_sign": {"agree": 2, "disagree": 0}, "on_each_pair's_order": {"agree": 1, "disagree": 0}}, "r²SCAN against r²SCAN+rVV10": {"on_each_member's_sign": {"agree": 2, "disagree": 0}, "on_each_pair's_order": {"agree": 1, "disagree": 0}, "mean_difference": 0.45, "mean_absolute_difference_as_percent_of_the_mean_size": 2.5, "mean_absolute_difference_in_changes_between_members_as_percent_of_their_mean_size": 6.3}, "PBEsol against r²SCAN+rVV10": {"on_each_member's_sign": {"agree": 2, "disagree": 0}, "on_each_pair's_order": {"agree": 1, "disagree": 0}, "mean_difference": 0.9, "mean_absolute_difference_as_percent_of_the_mean_size": 5.1, "mean_absolute_difference_in_changes_between_members_as_percent_of_their_mean_size": 0.0}, "LDA against r²SCAN+rVV10": {"on_each_member's_sign": {"agree": 2, "disagree": 0}, "on_each_pair's_order": {"agree": 1, "disagree": 0}, "mean_difference": -0.1, "mean_absolute_difference_as_percent_of_the_mean_size": 0.6, "mean_absolute_difference_in_changes_between_members_as_percent_of_their_mean_size": 12.5}, "HSE06 against r²SCAN+rVV10": {"on_each_member's_sign": {"agree": 2, "disagree": 0}, "on_each_pair's_order": {"agree": 1, "disagree": 0}, "mean_difference": -0.15, "mean_absolute_difference_as_percent_of_the_mean_size": 0.8, "mean_absolute_difference_in_changes_between_members_as_percent_of_their_mean_size": 6.2}}}]}